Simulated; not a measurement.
{"formula": "Zr3Rh2Cu", "space_group": "P4/mmm", "property": "optical response and colour of a metal", "method": {"name": "r²SCAN", "program": "dft", "known_error": "In our tests on 21 metals, its reflectance near 633 nm missed the measured one by 4 percentage points in the median, but by 19 to 28 in copper, TiN and AuAl₂, and in an earlier test by 38 in VN."}, "notes": ["The spectrum is that of independent particles, without local fields or spin–orbit coupling. The free electrons' damping isn't calculated, but taken as 0.1 eV. The transitions between bands are smeared by 0.1 eV, and their lifetimes, which would smooth peaks and dips, are left out.", "A reflectance is a flat surface's at normal incidence, and the colour is that of its mirror reflection in daylight. They and ε are means over polarisations. The film is free-standing and has that mean ε, and the sunlight is AM1.5G. The sphere is far smaller than the wavelength, and a value for a range is a mean over photon energy. The dip is the lowest clear local minimum from 390 to 750 nm, and its place is only rough.", "The lowest plasmon is taken as the first energy at which ε₁ rises through zero with an ε₂ under 2, or under 5 if that zero is sharp. The strongest peak of energy loss can lie far higher. Over 8 eV ε₁ often grazes zero, so the plasmon can be many eV wide, and another zero could have counted. Its energy hasn't been tested against measurement."], "values": {"unscreened_plasma_energy_of_free_electrons_eV": 4.51, "least_unscreened_plasma_energy_over_polarisations_eV": 2.55, "polarisation_of_plasmon_and_onset": "across c", "lowest_plasmon_eV": 11.97, "interband_onset_eV": null, "reflectance_percent": {"450 nm": 30, "550 nm": 53, "633 nm": 65, "650 nm": 65}, "permittivity_at_633_nm": {"ε1": -9.1, "ε2": 14}, "dip_in_reflectance": {"wavelength_nm": 440, "reflectance_percent": 30}, "interband_ε2": {"0.5 eV": 97, "0.75 eV": 63, "1 eV": 48, "1.25 eV": 37, "1.5 eV": 19, "2 eV": 13, "3 eV": 8.2, "5 eV": 12}, "plasmonic_quality_−ε1/ε2_at_633_nm": 0.66, "colour_CIELAB": {"L*": 78, "a*": 5, "b*": 25, "C*": 26}, "sunlight_absorbed_by_an_opaque_piece_percent": 37, "daylight_through_a_10_nm_film_percent": 41, "width_of_hyperbolic_range_eV": 0.0, "absorption_of_a_small_sphere_in_water_um2_per_um3": {"400 to 700 nm": 21, "700 to 1350 nm": 4.3}, "mean_interband_ε2_from_800_to_2500_nm": 49}, "structure": {"cell": {"a": 3.304, "c": 9.629}, "sites": [["Zr", "1a", 0, 0, 0], ["Zr", "2g", 0, 0, 0.3339], ["Rh", "2h", 0.5, 0.5, 0.1663], ["Cu", "1d", 0.5, 0.5, 0.5]], "relaxed_in": "r²SCAN", "starting_structure": "a calculated one from the Alexandria database"}, "ground_state": {"method": "r²SCAN", "program": "dft", "energy_above_hull_meV_per_atom": 63, "magnetic_order": "none"}, "notes_on_the_results": {"notes": ["The free electrons' plasma energy is 4.51 eV (5.2 across c and 2.6 along c). The plasmon is given for light polarised across c, where the crystal conducts best. That polarisation's ε₁ first rises through zero at 2.44 eV, but with an ε₂ of 7.2 that is too damped to count as a plasmon. The lowest zero that is sharp, or has little loss, is the plasmon at 11.97 eV.", "Up to 8 eV, the mean ε₂ of the transitions between bands has a local peak of 18 at 4.1 eV. For light polarised across c, the ε₂ of the transitions between bands is already over 1 at 0.3 eV, the lowest energy that is looked at, so no onset is given. A clear window, in which it stays under 1 just above the plasmon, is looked for only where the plasmon lies under 5 eV.", "At 633 nm, depending on the polarisation, it reflects 66% across c and 63% along c, a contrast of 3 points.", "Between 0.5 and 5 eV, a small sphere of it in water absorbs with its most prominent peak at 2.34 eV, where its cross-section for each volume is 31 μm² per μm³ and ε is −1.3 + 6.9i for the polarisation that absorbs most. By 5 eV that cross-section has risen further, to 45. The sphere's plasmon needs ε₁ near −3.5 and a small ε₂.", "From 0.3 eV, the lowest energy that is looked at, to 0.60 eV, ε₁ is negative for one polarisation and positive for another, and that is the widest of several such stretches. But to count as hyperbolic it has to be larger in size than ε₂ in both, and no such range is 0.05 eV wide. Within that stretch it comes nearest at 0.32 eV, where ε is −221 + 220i across c and 68 + 141i along c."]}, "run_times": {"this_property": ["r²SCAN single point with independent-particle optics (6 atoms, 588 k-points, 147-point k-mesh for the optics, 104 bands, k·p interpolation between the k-points): 52 s on 4 vCPUs (Intel Xeon)."]}}